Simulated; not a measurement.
{"fragment": "SiC(CH3)(NCH3)2", "formula": "SiC4H9N2", "face": "Ni(111)", "about": "Part of a network of reactions for the thermal atomic layer deposition of Ni on itself. The slab was cut from the crystal at rev-vdW-DF2's lattice (a = 3.497 Å), and is 6.1 Å thick, with its lowest 50% of atoms held. It's a magnet in rev-vdW-DF2, with up to 0.7 μB on an atom, and the learned potentials that proposed its structures take no spin. In rev-vdW-DF2's tests of this slab with Cl, CO and an adatom, a finer k-mesh than the energies' moved an energy of adsorption by up to 0.01 eV (0.8%), a wider cell (where the site was the same) by 0.007 eV (0.4%), and more held layers by 0.01 eV (0.6%), where the percentages are of those energies' mean size. r²SCAN+rVV10 makes the clean slab a stronger magnet than rev-vdW-DF2 does (0.81 μB an atom against 0.65), and can stand apart on it: counted from CH₄ and H₂, it puts a C atom 0.48 eV higher, against at most 0.13 on the pure metals without spin.", "method": "Plane-wave PAW DFT. rev-vdW-DF2 made the structures and vibrations, from starts that learned potentials proposed, and r²SCAN+rVV10, optB88-vdW and RPBE are single points on those structures. optB88-vdW is close kin to rev-vdW-DF2, so their agreement shows little, and RPBE has no dispersion, so it binds large fragments too weakly. A star marks what is adsorbed. Each fragment is alone in its cell on a clean face, where a film that grows is crowded and rough. Energies are electronic, with no zero-point energy unless they say so. The slab is Ni64, with its lowest 32 atoms held, in a cell of 0.85 nm² by 22.5 Å, with a dipole correction. Its k-mesh is 2×2 shifted for structures and 3×3 shifted for energies, which are extrapolated from a Gaussian smearing of 0.2 eV. Each energy had a search for lower electronic states. rev-vdW-DF2's also tested for a magnet, and the other methods have spin only where it found one. Free molecules and solids were relaxed in rev-vdW-DF2 too, in cells and meshes of their own, and each method has one cutoff for them and the slab. Atoms count as bonded within 1.22 times the sum of their covalent radii plus 0.1 Å, and hollows of different stacking aren't told apart. Wavenumbers are with the slab held still, so by the reduced mass the stretch of a bond to one of its atoms is too low, by up to about half where that atom is much the lighter.", "search": "The learned potential PET-MAD relaxed 112 starts, which were made by docking it at random sites. It then tried 96 changes to the lowest. Another learned potential relaxed 144 more starts. DFT relaxed 3 of the proposed structures.", "known_errors": ["Against 9 binding energies of H, O and small molecules on Ru, Rh and Ir, derived from measurements, the mean absolute error was 0.33 eV (29% of the mean size) in rev-vdW-DF2, 0.49 (43%) in r²SCAN+rVV10, 0.33 (29%) in optB88-vdW and 0.29 (25%) in RPBE. In rev-vdW-DF2, all of them were too strong. RPBE's error is mostly that of NH₃ and two alkanes, which it binds too weakly or not at all. In rev-vdW-DF2, 7 differences between them of over 0.2 eV (0.61 on average) were 25% off, and 100% had the right sign. So rev-vdW-DF2 missed our pass mark (0.2 eV and 25%, with differences under 50% off and 85% right in sign). Trends between faces are barely tested. No measured case had a halogen, a precursor or a large ligand, or was on Mo or a compound.", "A random 75 early fragments were searched again, about three times as hard and from another seed. In rev-vdW-DF2 that found a state over 0.1 eV lower (3% of a mean formation energy) in 6 of them, by at most 0.8 eV. The larger ones among them had had about 50 to 65 starts on PET-MAD, where later ones have 112."], "first_starts_that_became_something_else_on_PET-MAD": {"Me-amd* + Si*": 45, "SiN(C(CH3)(NCH3))(CH3)*": 39, "[CH3][N]1[Si]2[N]([CH3])[C]12[CH3]*": 13, "cyclo[C(CH3)(NCH3)N(CH3)Si]*": 4, "others": 8}, "formation_energy_eV": {"reaction": "4 CH4(g) + 2 NH3(g) + SiH4(g) → SiC(CH3)(NCH3)2* + 8.5 H2(g)", "rev-vdW-DF2": 3.9, "r²SCAN+rVV10": 4.5, "optB88-vdW": 3.92, "RPBE": 6.73, "range": "2.83 eV, 59% of their mean size (0.60 eV without RPBE)", "signs": "agree"}, "in_rev-vdW-DF2": {"bonded": "N to 2 Ni (×2); Si to 3 Ni", "bonds_to_the_slab_Å": {"N5–Ni(s)": [1.93, 2.0], "Si11–Ni(s)": [2.17, 2.24, 2.27], "N12–Ni(s)": [1.94, 2.01]}, "own_bonds_Å": {"C1–N5": 1.47, "N5–C6": 1.49, "C6–C7": 1.53, "C6–Si11": 2.06, "C6–N12": 1.5, "N12–C13": 1.48}, "bader_charge_e": -0.18, "bader_charges_e": {"C1": 0.3, "N5": -0.93, "C6": 0.1, "C7": 0.01, "Si11": 0.86, "N12": -0.92, "C13": 0.3}, "work_function_eV": {"clean": 5.33, "with_it": 3.9}, "d_band_centre_of_the_bonded_atoms_when_clean_eV": -1.46, "moment_of_the_cell_μB": {"clean": 41.45, "with_it": 39.92}, "largest_move_of_a_slab_atom_Å": 0.39, "wavenumbers_cm-1": "100 103 126 141 173 216 224 243 265 278 310 323 341 350 374 385 480 519 637 714 742 974 995 1034 1047 1050 1059 1078 1105 1151 1346 1371 1382 1398 1407 1411 1421 1438 1447 2878 2888 2939 2943 2951 2963 2964 3009 3010", "structure_Å": "C1 0.00 0.00 2.74; H2 0.65 -0.69 3.29; H3 -0.60 0.58 3.45; H4 0.64 0.71 2.19; N5 -0.87 -0.71 1.78; C6 -1.70 -1.80 2.36; C7 -1.85 -1.80 3.88; H8 -2.52 -2.63 4.17; H9 -2.33 -0.87 4.20; H10 -0.91 -1.91 4.43; Si11 -3.55 -1.31 1.61; N12 -1.06 -3.02 1.78; C13 -0.26 -3.79 2.75; H14 -0.90 -4.26 3.52; H15 0.51 -3.17 3.25; H16 0.26 -4.61 2.22; Ni(s) -0.12 -1.93 0.38; Ni(s) -1.44 0.19 0.17; Ni(s) -2.65 -1.97 -0.25; Ni(s) -3.91 0.26 0.06; Ni(s) -5.13 -1.93 0.09; Ni(s) -1.46 -4.03 0.17"}, "doubts": ["Some of these results are doubtful; see the notes after them."], "notes_on_the_results": {"doubts": ["In DFT 2 of its 3 starts didn't stay whole, and the lowest of those became Me-amd* + Si*, so this minimum may be a high and short-lived one, whose energy is no guide to how strongly the face binds it."]}, "run_times": ["a search for a fragment's poses with the learned potential PET-MAD (80 atoms): 1,213 s on 16 vCPUs (Intel Xeon).", "relaxations with a learned potential, and not DFT (80 atoms): 32 s on one shared H100.", "rev-vdW-DF2 relaxation of a slab, 4 runs (64 to 80 atoms): 78 to 886 s each on 16 vCPUs (AMD EPYC, Intel Xeon).", "rev-vdW-DF2 single point on a slab, with a search for lower electronic states, 3 runs (64 to 80 atoms): 145 to 168 s each on 16 vCPUs (AMD EPYC, Intel Xeon).", "r²SCAN+rVV10 single point on a slab, with a search for lower electronic states, 2 runs (64 to 80 atoms): 550 to 855 s each on 16 vCPUs (Intel Xeon).", "optB88-vdW single point on a slab, with a search for lower electronic states, 2 runs (64 to 80 atoms): 158 to 372 s each on 16 vCPUs (AMD EPYC, Intel Xeon).", "RPBE single point on a slab, with a search for lower electronic states, 2 runs (64 to 80 atoms): 267 to 316 s each on 16 vCPUs (Intel Xeon).", "rev-vdW-DF2 force constants of an adsorbate by finite differences in the DFT code, 3 runs (80 atoms): 639 to 1,946 s each on 16 vCPUs (AMD EPYC, Intel Xeon)."]}